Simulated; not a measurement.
{"formula": "CaPb4S5", "space_group": "Immm", "property": "refractive index and optical absorption", "method": {"name": "r²SCAN with spin–orbit coupling, by independent particles, with the shift that would give HSE06's gap without the coupling, and without excitons, local fields or phonons", "program": "dft", "known_error": "In our tests it missed 15 measured gaps of compounds of Tl, Pb or Bi by 0.4 eV on average, mostly too low, and eight refractive indices were 4% too high."}, "notes": ["Each transition is smeared by 0.1 eV, which limits how well an onset is placed.", "The remaining notes are on the crystal's structure and ground state.", "Without spin–orbit coupling, the gap in r²SCAN+rVV10 of a compound of Pb, Bi or Po can be far wider than the real one, as it is in PbTe and Bi₂Te₃.", "With spin–orbit coupling a gap in r²SCAN+rVV10 is usually too narrow, so it needn't be nearer the real one than the gap without."], "values": {"refractive_index_at_long_wavelengths": 3.6, "electronic_permittivity": 13.0, "refractive_index_at_589_nm": 4.27, "refractive_index_at_589_nm_by_polarisation": {"along a": 4.11, "along b": 4.61, "along c": 4.12}, "birefringence_at_long_wavelengths": 0.281, "birefringence_at_589_nm": 0.503, "abbe_number": null, "onset_of_direct_absorption_at_1_per_μm_eV": 0.89, "onset_above_band_gap_eV": 0.09, "onset_of_direct_absorption_at_10_per_μm_eV": 1.79, "direct_absorption_at_589_nm_per_μm": 25, "efficiency_of_an_ideal_solar_cell_0.5_μm_thick_by_direct_absorption_percent": 24.5}, "structure": {"cell": {"a": 4.157, "b": 5.898, "c": 20.915}, "sites": [["Ca", "2a", 0, 0, 0], ["Pb", "4i", 0, 0, 0.1986], ["Pb", "4i", 0, 0, 0.4009], ["S", "2d", 0.5, 0, 0.5], ["S", "4j", 0.5, 0, 0.0935], ["S", "4j", 0.5, 0, 0.2983]], "relaxed_in": "r²SCAN+rVV10", "starting_structure": "a calculated one from the Alexandria database"}, "ground_state": {"method": "r²SCAN+rVV10", "program": "dft", "energy_above_hull_meV_per_atom": 10, "magnetic_order": "none"}, "notes_on_the_results": {"notes": ["Every transition is moved up by 0.19 eV, which without the coupling would make the least direct gap 1.37 eV, as in HSE06. The coupling narrows r²SCAN's least direct gap by 0.57 eV, to 0.60 eV, which the shift makes 0.80 eV. It narrows r²SCAN's band gap by 0.47 eV, and the same change turns the 1.27 eV in HSE06 into 0.80 eV.", "The polarisations' onsets lie close together: their spread, from where one reaches 1 per μm to where all do, is 0.08 eV.", "Up to 8 eV, the mean ε₂, smoothed by 0.1 eV, has a peak of 20 at 3.4 eV.", "Light of 589 nm lies above the direct gap, so the index there is the real part of a complex one, which we haven't tested and which can change fast with the wavelength. The mean index doesn't rise from 656 nm to 486, where it is 4.31 and 3.91, so it has no Abbe number.", "Sunlight (AM1.5G) offers 54.6 mA/cm² above the band gap of 0.80 eV, of which a film 500 nm thick on a mirror, with no reflection at its front, absorbs 51.7. With only the radiative loss of a perfect absorber with that gap, a film's efficiency would be 24.5%.", "Without the coupling, by the same functional and shift, absorption would reach 1 per μm at 1.56 eV, which is 0.29 eV above its band gap of 1.27 eV; the spread between polarisations would be 0.23 eV; at 589 nm the absorption would be 6.9 per μm and the index 3.99; a film's efficiency would be 25.2%."]}, "run_times": {"this_property": ["r²SCAN single point, 2 runs (10 atoms): 9 s (40 k-points) and 22 s (200 k-points) on 4 vCPUs (Intel Xeon).", "r²SCAN single point with band energies, 3 runs (10 atoms, 40 k-points): from 14 s (bands at 9 k-points) to 28 s (bands at 62 k-points) on 4 vCPUs (Intel Xeon), summing to 64 s.", "HSE06 single point with band energies (10 atoms, 64 k-points, bands at 5 k-points): 13 s on 16 vCPUs (AMD EPYC).", "r²SCAN+SOC single point with band energies (10 atoms, 40 k-points, with a search for the band edges over many further k-points): 15 s on 16 vCPUs (Intel Xeon).", "r²SCAN+SOC single point with independent-particle optics (10 atoms, 120 k-points, 3,240-point k-mesh for the optics, 200 bands): 8.5 min on 16 vCPUs (Intel Xeon).", "r²SCAN single point with independent-particle optics (10 atoms, 120 k-points, 3,240-point k-mesh for the optics, 100 bands): 65 s on 16 vCPUs (Intel Xeon).", "r²SCAN single point with independent-particle optics (10 atoms, 60 k-points, 30-point k-mesh for the optics, 100 bands, k·p interpolation between the k-points): 62 s on 4 vCPUs (Intel Xeon).", "Together these used 2.8 vCPU-hours."]}}